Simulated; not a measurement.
{"formula": "CaYCuSe3", "space_group": "Cmcm", "property": "spin–orbit splittings at the band edges", "method": {"name": "r²SCAN with spin–orbit coupling", "program": "dft", "known_error": "In our tests on 11 semiconductors with no atom heavier than tellurium, r²SCAN's split-off energies were typically 5% under the measured ones (in Carrier and Wei, arXiv:cond-mat/0403409), while its gaps are usually too narrow, and its spin splittings have had only one test against measurement (Sakano et al., arXiv:1205.3005)."}, "notes": ["The bands, and so the gap, were made self-consistent with spin–orbit coupling, with no atom moved.", "The crystal has an inversion, which with time reversal keeps every level twofold, so no band's spins are split.", "Coordinates of k are in the reciprocal axes of the conventional cell.", "The remaining notes are on the crystal's structure and ground state.", "r²SCAN puts Cu's and Ag's filled d levels too high, so such a compound's gap is typically 0.6 to 1.1 eV too narrow, and can close."], "values": {"r²SCAN_gap_without_the_coupling_eV": 1.31, "r²SCAN_gap_with_the_coupling_eV": 1.26, "valence_top_at": "Γ", "conduction_bottom_at": "zone-boundary point k = (0, 1, 0)", "valence_split_off_energy_eV": 0.2, "valence_spin_splitting_meV": 0, "valence_spin_splitting_coefficient_α_eV_Å": 0, "conduction_spin_splitting_meV": 0, "conduction_spin_splitting_coefficient_α_eV_Å": 0}, "structure": {"cell": {"a": 3.994, "b": 13.166, "c": 10.63}, "sites": [["Ca", "4c", 0, 0.2432, 0.25], ["Y", "4a", 0, 0, 0], ["Cu", "4c", 0, 0.5245, 0.25], ["Se", "4c", 0, 0.9126, 0.25], ["Se", "8f", 0, 0.3579, 0.5735]], "relaxed_in": "r²SCAN", "starting_structure": "a calculated one, made by putting other elements into a structure from the Materials Project or the Crystallography Open Database and relaxing it with the learned potential PET-OMat"}, "ground_state": {"method": "r²SCAN", "program": "dft", "energy_above_hull_meV_per_atom": 0, "magnetic_order": "none"}, "notes_on_the_results": {"notes": ["Without the coupling, the valence edge at Γ has three levels within 203 meV. With it, the second pair of levels there lies 85 meV lower than the first, and the third 301 meV lower. That fits one threefold level which the crystal field has split, with a split-off energy of 198 meV, though the levels' orbitals weren't examined.", "Without the coupling, the conduction edge isn't a threefold level that lies clear of the other bands, so it gets no split-off energy."]}, "run_times": {"this_property": ["r²SCAN+SOC single point with band energies (12 atoms, 48 k-points, with a search for the band edges over many further k-points): 24 s on 16 vCPUs (AMD EPYC)."]}}